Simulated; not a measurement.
{"formula": "Sr2RhPt3Sb4", "space_group": "P-4m2", "property": "electric field gradients and quadrupole couplings", "method": {"name": "r²SCAN", "program": "dft", "known_error": "These runs use's own PAW data, which differ from the ground state's."}, "notes": ["The gradients are for atoms at rest. Vzz is the tensor's principal value of largest size. A coupling is the size of eQVzz/h, for the isotope's tabulated quadrupole moment Q (Stone, IAEA, INDC(NDS)-0833, 2021). A site's number counts its element's sites in the structure's order.", "Spin–orbit coupling is left out, which can move the gradients at and beside Pt and Sb. In our tests it moved some heavy elements' by next to nothing, and Bi's in Bi₂Se₃ by over half."], "caution": "Some of these results are doubtful; see the notes after them.", "structure": {"cell": {"a": 4.688, "c": 10.528}, "sites": [["Sr", "2g", 0, 0.5, 0.2437], ["Rh", "1a", 0, 0, 0], ["Pt", "1b", 0.5, 0.5, 0], ["Pt", "2g", 0, 0.5, 0.6261], ["Sb", "1c", 0.5, 0.5, 0.5], ["Sb", "1d", 0, 0, 0.5], ["Sb", "2g", 0, 0.5, 0.8779]], "relaxed_in": "r²SCAN", "starting_structure": "a calculated one from the Alexandria database"}, "values": {"sites": {"Sr": {"Vzz_1e21_V_per_m2": 0.72, "asymmetry": 0.03, "isotope": "87Sr", "quadrupole_coupling_size_MHz": 5.33, "highest_NQR_line_MHz": 0.889}, "Rh": {"Vzz_1e21_V_per_m2": 1.03, "asymmetry": 0.0}, "Pt1": {"Vzz_1e21_V_per_m2": 1.95, "asymmetry": 0.0, "Vzz_axis": "along c"}, "Pt2": {"Vzz_1e21_V_per_m2": -2.54, "asymmetry": 0.03, "Vzz_axis": "along c (towards a neighbouring Sb)"}, "Sb1": {"Vzz_1e21_V_per_m2": -17.1, "asymmetry": 0.0, "isotope": "121Sb", "quadrupole_coupling_size_MHz": 225, "highest_NQR_line_MHz": 67.4}, "Sb2": {"Vzz_1e21_V_per_m2": -16.7, "asymmetry": 0.0, "isotope": "121Sb", "quadrupole_coupling_size_MHz": 219, "highest_NQR_line_MHz": 65.7}, "Sb3": {"Vzz_1e21_V_per_m2": -4.42, "asymmetry": 0.54, "isotope": "121Sb", "quadrupole_coupling_size_MHz": 58.0, "highest_NQR_line_MHz": 16.5}}}, "ground_state": {"method": "r²SCAN", "program": "dft", "energy_above_hull_meV_per_atom": 28, "magnetic_order": "none"}, "notes_on_the_results": {"notes": ["At Pt2, a coarser mesh of k-points changes the gradient by 12%.", "By Löwdin's projections in the DFT code, Pt1's d orbitals hold 9.13 electrons, and dxy + dx²−y² − (dxz + dyz)/2 − dz² is −0.05, with z along the axis of Vzz; Pt2's d orbitals hold 9.09 electrons, and dxy + dx²−y² − (dxz + dyz)/2 − dz² is −0.05, with z along the axis of Vzz. These counts move charge from anions to cations, so they compare only between sites with like neighbours, and to about 0.03 electron. A positive imbalance makes Vzz more positive, but uneven p orbitals, which aren't counted, often outweigh it.", "The gradient at Pt1 and Pt2 is what is left of large parts that cancel.", "At Sr, Rh, Sb1, Sb2 and Sb3, a coarser mesh of k-points may change the gradient by up to a quarter, or by 0.04 × 10²¹ V/m² where it is small.", "We haven't compared a gradient at Pt1 and Pt2 with measurement, so the known error doesn't cover it."]}, "run_times": {"this_property": ["r²SCAN single point with electric field gradients (10 atoms, 1,690 k-points): 3.6 min on 4 vCPUs (Intel Xeon).", "r²SCAN single point with electric field gradients on a coarser k-mesh as a check (10 atoms, 784 k-points): 3.2 min on 4 vCPUs (Intel Xeon).", "r²SCAN single point (10 atoms, 384 k-points): 46 s on 4 vCPUs (AMD EPYC).", "Together these used 30 vCPU-minutes."]}}